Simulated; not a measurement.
{"property": "core-level binding energies and their shifts (XPS)", "surface": "α-cristobalite SiO₂(101) with 4.9 Si–CH₃ per nm²", "species": "WF6 (tungsten hexafluoride), after a reaction on the surface. It is split into CH3F5W (with CH3 from the slab, with no bond to the surface) and F (bonded to the surface's Si). Within the adsorbate 1 W–F bond opened. Within the slab 1 Si–C bond opened.", "structure_from": "r²SCAN+rVV10 in our DFT code relaxed it, after a search with a learned potential. That search was for the whole adsorbate and met this product on the way, so other products may lie lower, and the barrier to it wasn't calculated. In that functional it lies at -0.37 eV from the clean slab and the free adsorbate.", "series": ["Core levels of the products of the adsorption of compounds of W on α-cristobalite SiO₂(101) with 4.9 Si–CH₃ per nm², changing the ligands", "Core levels of the products of the adsorption of WF6 on α-cristobalite SiO₂(101), changing how the surface is ended"], "slab": "The slab was cut from the bulk crystal, with two sheets of tetrahedra. Its lowest layers are held at the bulk's places, and their cut bonds are capped with H. Its top was annealed with the learned potential PET-MAD-S 1.6, and r²SCAN+rVV10 then chose among several forms. Here its cell has 56 O, 32 Si, 32 H, 8 C, W and 6 F in all, on 1.63 nm², which makes 0.61 of the added species per nm².", "definition": "A binding energy is the energy that takes one electron out of that atom's core shell, with the other electrons relaxed and the nuclei held, as in the main line of an X-ray photoelectron spectrum (XPS). It counts from the clean face's vacuum level, with the substrate's own lines held where they are on the clean face, as spectra are aligned in practice. A measured spectrum counts from the sample's Fermi level, and so lies several eV lower, so it's the distances between the lines here, the substrate's included, that compare with one. A shift is this line less the other, so that a positive one is a higher binding energy. Its initial-state part is the change in the depth of the shell's Kohn–Sham level without a hole, and its final-state part is the rest, which is negative where the hole is better screened. Satellites, multiplets and vibrations are left out.", "method": "Plane-wave PAW DFT in VASP 6.6.1, in r²SCAN, HSE06 and PBEsol, all on that one structure, with a cutoff of 450 eV, real-space projectors, Gaussian smearing of 0.05 eV, the Γ point, and the Coulomb kernel cut off across the vacuum. The PAW files are O, Si_GW, H, C, W_sv_GW and F. Each energy is the difference of two self-consistent total energies, with and without the hole (ΔSCF). The hole is spherical and has no spin, and the rest of the core is frozen. The runs have no spin. The electron leaves the slab. Our own classical correction turns the thin slab, with a hole in every cell, into a thick solid with one hole. It treats the hole as a charge in a layered dielectric (after Komsa and Pasquarello, Phys. Rev. Lett. 110, 095505, 2013), whose permittivity is the slab's own answer to a field in r²SCAN. With a hole the bands' fillings are held, with few or no empty bands, so VASP's warnings of too few bands and of their order are expected. The energy is minimised until a step gains under 3 meV, or for at most 16 steps (twice, if those still gain over 30), in PBEsol from the ground state's orbitals, and then in each other functional from the last one's. That aims at the state which grows out of the ground state, though where the hole pulls an empty level down, electrons can drift into it. Charges are Bader's, from critic2, and count the hole's own. They're only a rough guide to a shift, since a hole makes its atom's basin swell, and the border between two atoms of one element moves easily. So a species' gain of Bader electrons overstates what the hole draws from the slab, most of all where its atom is bonded to the surface. A bond here is a distance within about 0.4 Å of the sum of two covalent radii.", "scale": "The calculation gives only differences, so each functional is made to match one measured line of each element, which no shift depends on: W 4f7/2 at 31.4 eV from the Fermi level in tungsten (as given by the X-Ray Data Booklet), with HSE06 made to match r²SCAN on a smaller cell of it; F 1s at 694.31 eV in HF gas (as given by Beach, 1985); Si 2p3/2 at 107.1 eV in SiH4 gas (our estimate from the 107.3 eV that Ozaki et al., 2016 give for Si 2p, which we take for the doublet's centre); C 1s at 290.84 eV in CH4 gas (as given by Wang and Chong, 2025); O 1s at 539.9 eV in H2O gas (as given by Ozaki et al., 2016).", "known_errors": "Our lab check was on OH, water and small molecules on oxides, half of them on TiO₂. r²SCAN missed 14 measured shifts between two lines of one element in one sample by 0.30 eV on average, or 11% of their mean size (HSE06 by 0.31 eV and PBEsol by 0.29 eV), and by 1.1 at most, and had the right sign in 14 of the 14 of 0.2 eV or more. It missed 4 distances between lines of unlike elements by 0.34 eV on average, or 0.16% (HSE06 by 0.26 eV and PBEsol by 0.53 eV), and by 0.5 at most. That met our own marks. It had no case like this one, with such a species on this sort of substrate, so these values' errors may be larger. A transition metal's own line in a compound is less sure: r²SCAN missed 6 measured shifts of Ti, Cr, Fe and Co between gases by 0.45 eV on average, or 18% (HSE06 by 0.30 eV). The scale of W is set in a metallic crystal, and carries over to other materials less well. On such scales r²SCAN's binding energies of gases were off from measurements by -0.1 to +0.1 eV for Sn, -1.2 to -0.3 eV for Ti, -1.1 to -0.3 eV for Cr, +0.3 to +0.4 eV for Fe and +0.2 to +0.9 eV for Co (at most 0.3%), and no other element was tested. A distance between such a line and another element's has that error too, and shifts between like compounds should be surer. On the molecules by which we chose the PAW files, r²SCAN's shifts differed on average from those of all-electron PySCF, whose whole core relaxes, by 0.07 eV for W (1%; 4 molecules; 0.03 eV in the final-state part alone), 0.03 eV for F (3%; 8 molecules; 0.01 eV in the final-state part alone), 0.18 eV for Si (7%; 6 molecules; 0.11 eV in the final-state part alone), 0.05 eV for C (1%; 10 molecules; 0.03 eV in the final-state part alone) and 0.03 eV for O (2%; 8 molecules; 0.05 eV in the final-state part alone). In tests on a few insulators and semiconductors, a line moved by 0.03 eV on average and 0.16 at most with the holes twice as far apart, at the same coverage (21 holes, in PBEsol); by 0.03 eV on average and 0.10 at most with a thicker slab (9 holes, in PBEsol); by 0.01 eV on average and 0.08 at most with a finer k-mesh (15 holes, in PBEsol); by 0.03 eV on average and 0.13 at most with a cutoff of 600 eV and exact projectors (9 holes, in r²SCAN). Between our thin slabs of one compound, the distance of the substrate's own lines from each other varies by up to about 0.4 eV (0.7 in SrTiO₃). No shift of a surface species from a free molecule was checked against measurements, and such a one also has the error of the face's vacuum level. The lines are for this coverage, and include the field of the species in the other cells. In three PBEsol tests outside metals, a quarter of the coverage moved a line by 0.14 to 0.37 eV, or 14 to 27% of the species' change to the vacuum level. A line also depends on its structure: bonds 0.02 Å shorter moved one molecule's Hf 4f by 0.22 eV.", "substrate": {"about": "Its own lines are of a hole on one atom near the clean slab's middle, which is only 4 Å under its outermost atoms, moved by their initial-state shifts to the mean of that element's atoms there.", "binding_energy_eV": {"Si 2p3/2": {"r²SCAN": 107.46, "HSE06": 107.46, "PBEsol": 107.22}, "O 1s": {"r²SCAN": 536.82, "HSE06": 536.75, "PBEsol": 536.8}}, "electronic_permittivity_in_the_slab's_middle_in_r²SCAN": 2.2, "change_of_the_vacuum_level_from_the_clean_face's_in_r²SCAN_eV": 0.37}, "lines": [{"line": "W 4f7/2", "atom": "W1", "which_is": "W in F5W, bonded to 5 F, and to C of the surface", "atoms_like_it_with_itself": 1, "bond_lengths_ang": {"F": [1.85, 1.85, 1.86, 1.86, 1.86], "surface C": [2.11]}, "height_over_the_clean_face's_outermost_heavy_atom_ang": 1.6, "rerun": "So r²SCAN and HSE06 were run again from r²SCAN's own ground state, which stops sooner, with less of that transfer, and those are the values here. Where a transfer is real, the first value may be the better one. PBEsol's correction for the images takes the new dipole too. At first r²SCAN gave 42.85 eV.", "doubt": "Its energy was slow to settle, probably as electrons drifted into a level that the hole pulls down. So every functional's value may include some or all of that transfer, and a measured line may be split, or lie higher. ", "binding_energy_eV": {"r²SCAN": 43.04, "HSE06": 43.41, "PBEsol": 42.46}, "shifts": [{"from": "free WF6's W bonded to 6 F", "eV": {"r²SCAN": -2.83, "HSE06": -3.03, "PBEsol": -2.72}, "initial-state_part_in_r²SCAN_eV": -1.7, "final-state_part_in_r²SCAN_eV": -1.13}], "in_r²SCAN": {"bader_charge_without_and_with_the_hole_e": [3.1, 2.92], "species'_gain_of_bader_electrons_with_the_hole": 0.44, "correction_for_the_hole's_images_already_included_eV": 2.24}}, {"line": "F 1s", "atom": "F2", "which_is": "F, bonded to Si of the surface", "atoms_like_it_with_itself": 1, "bond_lengths_ang": {"surface Si": [1.6]}, "height_over_the_clean_face's_outermost_heavy_atom_ang": -0.9, "binding_energy_eV": {"r²SCAN": 691.75, "HSE06": 691.66, "PBEsol": 691.6}, "shifts": [{"from": "free WF6's F bonded to W", "eV": {"r²SCAN": -1.65, "HSE06": -1.79, "PBEsol": -1.74}, "initial-state_part_in_r²SCAN_eV": -1.57, "final-state_part_in_r²SCAN_eV": -0.08}], "in_r²SCAN": {"bader_charge_without_and_with_the_hole_e": [-0.85, -0.04], "species'_gain_of_bader_electrons_with_the_hole": 0.15, "correction_for_the_hole's_images_already_included_eV": 2.01}}, {"line": "F 1s", "atom": "F3", "which_is": "F in F5W, bonded to W", "atoms_like_it_with_itself": 5, "bond_lengths_ang": {"W": [1.86]}, "height_over_the_clean_face's_outermost_heavy_atom_ang": 2.3, "binding_energy_eV": {"r²SCAN": 691.3, "HSE06": 691.3, "PBEsol": 691.26}, "shifts": [{"from": "free WF6's F bonded to W", "eV": {"r²SCAN": -2.1, "HSE06": -2.15, "PBEsol": -2.08}, "initial-state_part_in_r²SCAN_eV": -1.28, "final-state_part_in_r²SCAN_eV": -0.82}], "in_r²SCAN": {"bader_charge_without_and_with_the_hole_e": [-0.59, 0.06], "species'_gain_of_bader_electrons_with_the_hole": 0.24, "range_of_the_like_atoms'_initial-state_shifts_from_this_one_eV": [-0.11, 0.1], "correction_for_the_hole's_images_already_included_eV": 2.28}}, {"line": "Si 2p3/2", "atom": "Si4", "which_is": "surface Si bonded to 3 O, and to F of the species", "atoms_like_it_with_itself": 1, "bond_lengths_ang": {"O": [1.6, 1.6, 1.6], "species F": [1.6]}, "height_over_the_clean_face's_outermost_heavy_atom_ang": -2.3, "binding_energy_eV": {"r²SCAN": 108.17, "HSE06": 108.19, "PBEsol": 107.88}, "shifts": [{"from": "the substrate's own line", "eV": {"r²SCAN": 0.7, "HSE06": 0.73, "PBEsol": 0.66}, "initial-state_part_in_r²SCAN_eV": 0.5, "final-state_part_in_r²SCAN_eV": 0.2}], "in_r²SCAN": {"bader_charge_without_and_with_the_hole_e": [3.24, 3.54], "correction_for_the_hole's_images_already_included_eV": 1.95}}, {"line": "C 1s", "atom": "C5", "which_is": "surface C bonded to 3 H, and to W of the species", "atoms_like_it_with_itself": 1, "bond_lengths_ang": {"H": [1.09, 1.09, 1.1], "species W": [2.11]}, "height_over_the_clean_face's_outermost_heavy_atom_ang": 1.2, "binding_energy_eV": {"r²SCAN": 289.54, "HSE06": 289.66, "PBEsol": 289.48}, "in_r²SCAN": {"bader_charge_without_and_with_the_hole_e": [-0.34, -1.21], "correction_for_the_hole's_images_already_included_eV": 2.21}}], "agreement_of_the_functionals": {"shifts_whose_sign_they_agree_on": 4, "shifts_whose_sign_they_disagree_on": 0, "their_mean_span": "0.15 eV, or 8% of the shifts' mean size"}, "clean_face's_top_atoms'_binding_energies_in_r²SCAN_eV": ["C bonded to 3 H and Si, 0.0 Å deep: 289.29", "Si bonded to 3 O and C, 1.7 Å deep: 107.06", "Si bonded to 4 O, 2.8 Å deep: 107.51", "C bonded to 3 H and Si, 0.5 Å deep: 289.20", "Si bonded to 3 O and C, 2.2 Å deep: 107.03"], "structure": {"about": "In Å, with z along the outward normal. The atoms with lines are numbered, and the rest of the species and the slab's nearest atoms follow.", "cell_ang": [[12.857, 0.0, 0.0], [-2.052, 12.692, 0.0], [0.0, 0.0, 22.0]], "atoms": ["W1 0.00 0.00 0.00", "F2 0.87 1.38 -2.50", "F3 -0.43 -1.68 0.66", "Si4 0.83 0.80 -3.98", "C5 -1.44 1.47 -0.48", "F -0.48 0.40 1.74", "F 1.55 -0.68 -0.77", "F -0.80 -0.69 -1.53", "F 1.15 1.43 0.27", "H -1.36 2.30 0.22", "H -1.33 1.80 -1.51", "H -2.41 0.96 -0.38", "O 1.45 1.92 -4.94", "O -0.68 0.45 -4.37", "O 1.73 -0.53 -4.00", "H 3.74 -0.98 -2.03", "H -1.01 -3.58 -0.93", "H 3.50 1.35 -1.55", "H -3.59 -1.68 -1.32", "H 0.05 4.15 -1.68", "Si 1.58 -2.10 -4.42", "Si -2.16 1.11 -4.41", "Si 2.19 3.37 -4.90", "H -3.32 3.75 -1.46", "O -3.13 0.35 -3.38", "O 0.62 -2.84 -3.37", "H 4.16 -2.59 -1.45", "O -2.00 2.66 -3.97", "C 4.47 -1.78 -2.12", "H 1.75 4.49 -1.39", "O -2.00 -2.96 -3.80", "O 3.39 3.38 -3.83", "O 0.93 -2.23 -5.89"]}, "run_times": ["the ground state of a slab in VASP, in PBEsol and then r²SCAN and then HSE06, with its answer to a field (135 atoms): 1,768 s on 16 vCPUs (AMD EPYC).", "a core hole of a slab in VASP, in PBEsol and then r²SCAN and then HSE06, 5 runs (135 atoms): 764 to 1,502 s each on 16 vCPUs (AMD EPYC).", "a core hole of a slab in VASP, in r²SCAN and then HSE06 (135 atoms): 1,879 s on 16 vCPUs (AMD EPYC)."]}